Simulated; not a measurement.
{"series": "On bare amorphous Al₂O₃, one Al atom takes one HCOO after another", "what_changes": "their number", "about": "These values are gathered from the members' own records, and the series may have further members that aren't given here. A pair of members is compared in the methods that have both. The methods disagree on it if two put it in opposite orders, each by more than any stated margin, and it's otherwise too close to tell if one is within that margin. Signs are counted likewise. A percentage is null where the mean size is within the margin. Agreement between methods doesn't show that they're right.", "quantities": [{"quantity": "the energy to take up the last ligand from its acid, in eV", "methods_and_checks": ["A model of a step in thermal atomic layer etching. Materials and reagents are varied systematically, so this pair needn't be a known or workable etch. Each value is the energy of its equation's right side less the left, so a large positive one is a very unfavourable step. What isn't in square brackets is a gas. Each gas is the one written molecule, though some would condense or form dimers, as those of Al and Ga do strongly. Plane-wave PAW DFT, with no zero-point terms. Learned potentials proposed the structures, r²SCAN+rVV10 converged them, and any other method is a single point on those. RPBE has no dispersion term, so can put a state that dispersion binds, as it does a large adsorbed molecule, far too high. This sort missed our check against whether acetylacetone etches oxide powders continuously, a little or not at all, which tests only an order. Over 9 cases, the energy of an atom's whole removal from one flat face in r²SCAN+rVV10 put 7 of 20 like pairs (35%) in the measured order, where the mark was 75% and chance gives 50%. So these energies alone don't tell which oxides an acid etches. No other acid was tested. Split afterwards, 4 of 6 pairs of one valence were right, but only 3 of the other 14. The likely reason is that these energies lack the entropy of the gas that is used up, and so favour a metal that takes more ligands. With two or more ligands on the atom, one search alone can miss a far lower form. "], "members": [{"member": "1", "note": "[surface] + HCOOH → [Al with 1 HCOO, 1 H]. Its own record lists a doubt.", "r²SCAN+rVV10": -2.83, "HSE06-D3(BJ)": -2.74, "rev-vdW-DF2": -2.51, "RPBE": -1.78, "ωB97M-V": -2.78}, {"member": "2", "note": "[Al with 1 HCOO, 1 H] + HCOOH → [Al with 2 HCOO, 2 H]. With 2 HCOO, 1 proton lies under the surface, and no way there was calculated. So that state's energy isn't that of binding on top. With 2 HCOO, 1 of the surface's own O has changed site. That state's energy includes this, on which the methods can differ much. Its own record lists a doubt.", "r²SCAN+rVV10": -3.07, "HSE06-D3(BJ)": -2.88, "rev-vdW-DF2": -2.92, "RPBE": -2.37, "ωB97M-V": -3.08}, {"member": "3", "note": "[Al with 2 HCOO, 2 H] + HCOOH → [Al with 3 HCOO, 3 H]. With 2 HCOO, 1 proton lies under the surface, and no way there was calculated. So that state's energy isn't that of binding on top. With 2 HCOO, 1 of the surface's own O has changed site. That state's energy includes this, on which the methods can differ much. With 3 HCOO, 1 proton lies under the surface, and no way there was calculated. So that state's energy isn't that of binding on top. With 3 HCOO, 1 of the surface's own O has changed site. That state's energy includes this, on which the methods can differ much. Its own record lists a doubt.", "r²SCAN+rVV10": -1.63, "HSE06-D3(BJ)": -1.5, "rev-vdW-DF2": -1.28, "RPBE": -0.47, "ωB97M-V": -1.57}], "agreement": {"margin": 0.03, "all methods but RPBE": {"on_each_member's_sign": {"agree": 3, "disagree": 0}, "on_each_pair's_order": {"agree": 3, "disagree": 0}}, "all methods": {"on_each_member's_sign": {"agree": 3, "disagree": 0}, "on_each_pair's_order": {"agree": 3, "disagree": 0}}, "HSE06-D3(BJ) against r²SCAN+rVV10": {"on_each_member's_sign": {"agree": 3, "disagree": 0}, "on_each_pair's_order": {"agree": 3, "disagree": 0}, "mean_difference": 0.137, "mean_absolute_difference_as_percent_of_the_mean_size": 5.4, "mean_absolute_difference_in_changes_between_members_as_percent_of_their_mean_size": 6.9}, "rev-vdW-DF2 against r²SCAN+rVV10": {"on_each_member's_sign": {"agree": 3, "disagree": 0}, "on_each_pair's_order": {"agree": 3, "disagree": 0}, "mean_difference": 0.273, "mean_absolute_difference_as_percent_of_the_mean_size": 10.9, "mean_absolute_difference_in_changes_between_members_as_percent_of_their_mean_size": 13.9}, "ωB97M-V against r²SCAN+rVV10": {"on_each_member's_sign": {"agree": 3, "disagree": 0}, "on_each_pair's_order": {"agree": 3, "disagree": 0}, "mean_difference": 0.0333, "mean_absolute_difference_as_percent_of_the_mean_size": 1.6, "mean_absolute_difference_in_changes_between_members_as_percent_of_their_mean_size": 4.9}, "RPBE against r²SCAN+rVV10": {"on_each_member's_sign": {"agree": 3, "disagree": 0}, "on_each_pair's_order": {"agree": 3, "disagree": 0}, "mean_difference": 0.97, "mean_absolute_difference_as_percent_of_the_mean_size": 38.6, "mean_absolute_difference_in_changes_between_members_as_percent_of_their_mean_size": 31.9}}}]}